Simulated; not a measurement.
{"formula": "Y2CoNiGe4", "space_group": "Amm2", "property": "optical response and colour of a metal", "method": {"name": "r²SCAN", "program": "dft", "known_error": "In our tests on 21 metals, its reflectance near 633 nm missed the measured one by 4 percentage points in the median, but by 19 to 28 in copper, TiN and AuAl₂, and in an earlier test by 38 in VN."}, "notes": ["The spectrum is that of independent particles, without local fields or spin–orbit coupling. The free electrons' damping isn't calculated, but taken as 0.1 eV. The transitions between bands are smeared by 0.1 eV, and their lifetimes, which would smooth peaks and dips, are left out.", "A reflectance is a flat surface's at normal incidence, and the colour is that of its mirror reflection in daylight. They and ε are means over polarisations. The film is free-standing and has that mean ε, and the sunlight is AM1.5G. The sphere is far smaller than the wavelength, and a value for a range is a mean over photon energy.", "The lowest plasmon is taken as the first energy at which ε₁ rises through zero with an ε₂ under 2, or under 5 if that zero is sharp. The strongest peak of energy loss can lie far higher. Over 8 eV ε₁ often grazes zero, so the plasmon can be many eV wide, and another zero could have counted. Its energy hasn't been tested against measurement.", "The remaining notes are on the crystal's structure and ground state.", "r²SCAN puts the magnetic metals Cr, Fe and Co too low in energy beside many of their compounds, so one that has been made can seem unstable, most of all where that element is among its competing phases."], "values": {"unscreened_plasma_energy_of_free_electrons_eV": 4.51, "least_unscreened_plasma_energy_over_polarisations_eV": 2.74, "polarisation_of_plasmon_and_onset": "along a", "lowest_plasmon_eV": 16.37, "interband_onset_eV": null, "reflectance_percent": {"450 nm": 45, "550 nm": 43, "633 nm": 46, "650 nm": 47}, "permittivity_at_633_nm": {"ε1": 2.9, "ε2": 14}, "interband_ε2": {"0.5 eV": 42, "0.75 eV": 31, "1 eV": 22, "1.25 eV": 18, "1.5 eV": 14, "2 eV": 14, "3 eV": 13, "5 eV": 11}, "colour_CIELAB": {"L*": 72, "a*": 1, "b*": -1, "C*": 1}, "sunlight_absorbed_by_an_opaque_piece_percent": 46, "daylight_through_a_10_nm_film_percent": 31, "width_of_hyperbolic_range_eV": 0.0, "absorption_of_a_small_sphere_in_water_um2_per_um3": {"400 to 700 nm": 15, "700 to 1350 nm": 7.7}, "mean_interband_ε2_from_800_to_2500_nm": 24}, "structure": {"cell": {"a": 4.147, "b": 4.121, "c": 16.431}, "sites": [["Y", "2a", 0, 0, 0], ["Y", "2b", 0.5, 0, 0.2178], ["Co", "2a", 0, 0, 0.7916], ["Ni", "2b", 0.5, 0, 0.43], ["Ge", "2a", 0, 0, 0.3594], ["Ge", "2a", 0, 0, 0.6545], ["Ge", "2b", 0.5, 0, 0.568], ["Ge", "2b", 0.5, 0, 0.8574]], "relaxed_in": "r²SCAN", "starting_structure": "a calculated one from the Open Quantum Materials Database"}, "ground_state": {"method": "r²SCAN", "program": "dft", "energy_above_hull_meV_per_atom": 1, "magnetic_order": "none"}, "notes_on_the_results": {"notes": ["The free electrons' plasma energy is 4.51 eV (5.3 along a, 5.0 along b and 2.7 along c). The plasmon is given for light polarised along a, where the crystal conducts best. That polarisation's ε₁ first rises through zero at 2.09 eV, but with an ε₂ of 12 that is too damped to count as a plasmon. The lowest zero that is sharp, or has little loss, is the plasmon at 16.37 eV.", "For light polarised along a, the ε₂ of the transitions between bands is already over 1 at 0.3 eV, the lowest energy that is looked at, so no onset is given. A clear window, in which it stays under 1 just above the plasmon, is looked for only where the plasmon lies under 5 eV.", "At 633 nm, by axis, ε is −2.4 + 12i along a, 4.0 + 11i along b and 7.2 + 20i along c. Depending on the polarisation, it reflects 50% along a, 39% along b and 49% along c, a contrast of 11 points.", "The absorption of a small sphere of it in water has no strong, clear peak between 0.5 and 5 eV, but rises to 46 μm² per μm³ by 5 eV. The sphere's plasmon needs ε₁ near −3.5 and a small ε₂.", "From 3.33 eV to 5.05 eV, ε₁ is negative for one polarisation and positive for another, and that is the widest of several such stretches. But to count as hyperbolic it has to be larger in size than ε₂ in both, and no such range is 0.05 eV wide. Within that stretch it comes nearest at 4.64 eV, where ε is −0.42 + 11i along a, 1.9 + 12i along b and −1.5 + 9.6i along c."]}, "run_times": {"this_property": ["r²SCAN single point with independent-particle optics (8 atoms, 540 k-points, 270-point k-mesh for the optics, 120 bands, k·p interpolation between the k-points): 1.7 min on 4 vCPUs (AMD EPYC)."]}}